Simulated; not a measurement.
{"material": "PdSn₂ with Cu on 2 of 8 Pd sites", "family": "alloyed compounds of solder joints and wire bonds", "design": {"compound": "PdSn2", "pad_additive": "Cu", "pad_percent": 30, "solder_additive": "none", "solder_percent": 20}, "formula": "Pd3CuSn8", "started_from": "a measured structure of the plain compound (Solid State Sciences 6, 147, 2004; Crystallography Open Database 1536200)", "space_group_of_that_start": "I4_1/acd", "method": "r²SCAN, at 0 K, with the cell and atoms relaxed and without spin–orbit coupling", "check_against_measurements": {"summary": "For plain compounds the change of volume passed its check against diffraction, where differences between two missed by 1.6 percentage points (root mean square, 106 crystals), or 2.1 for those of Fe and Co (19). So did an additive's effect on it in alloys without Fe or Co, missing by 0.8 in 10 series. The heat was compared with calorimetry on 52 crystals, and on 11 additions, whose effects it missed by 3.7 kJ for each mole of atoms, against a bar of 2.5, and the energy above rivals is unchecked.", "properties": {"change of volume": {"bar": "missed, with an error in an additive's effect of 1.01 percentage points in alloys with Fe or Co, the only ones that missed, against a bar of 1 and 1.7 for predicting no change", "least_change_taken_as_resolved": "2.2 percentage points"}, "heat of reaction": {"bar": "missed, with an error in a change of 11 kJ for each mole of atoms, against a bar of 8 and 27 for predicting no change", "least_change_taken_as_resolved": "11.1 kJ/mol of atoms"}}}, "warnings": "The compound is in the lowest of the ordered structures that were tried, which isn't always the one that is known, and it may form only when hot or under pressure. Most measured compounds of Cu, Ni, Fe and Co give out more heat than is calculated, so a positive heat needn't mean that one doesn't form. The rivals are the elements and a list of binary compounds, calculated in the same way, with no solid solutions or ternary compounds. Phonons aren't tested.", "volume_change_on_forming_from_the_solid_elements_percent": -5.65, "heat_of_formation_kJ_per_mole_of_atoms": -29.47, "energy_above_its_rivals_kJ_per_mole_of_atoms": 1.71, "rivals_lowest_mixture_by_shares_of_the_atoms": {"Sn": 0.083, "CuSn": 0.167, "PdSn2": 0.75}, "largest_move_of_an_atom_on_relaxing_angstrom": 0.09, "largest_strain_of_the_cells_shape_percent": 0.8, "passes_the_test_of_stability": true, "test_of_stability": "On relaxing, no atom moves by over 0.6 Å and the cell's shape strains by at most 12%. The crystal also lies at most 5 kJ for each mole of atoms above its rivals, or, if the compound without additives already lies above its own rivals, at most 5 kJ more than that.", "volume_cubic_angstrom_per_atom": 21.758, "density_g_per_cm3": 8.475, "structure_before_relaxing": {"cell_angstrom": [[-3.2725, 3.2725, 12.2779], [3.2725, -3.2725, 12.2779], [3.2725, 3.2725, -12.2779]], "symbols": ["Cu", "Pd", "Pd", "Pd", "Pd", "Cu", "Pd", "Pd", "Sn", "Sn", "Sn", "Sn", "Sn", "Sn", "Sn", "Sn", "Sn", "Sn", "Sn", "Sn", "Sn", "Sn", "Sn", "Sn"], "fractional_positions": [[0.5583, 0.5583, 0.0], [0.1917, 0.6917, 0.5], [0.3083, 0.8083, 0.5], [0.4417, 0.4417, -0.0], [0.6917, 0.1917, 0.5], [0.0583, 0.0583, 0.0], [0.9417, 0.9417, 0.0], [0.8083, 0.3083, 0.5], [0.3776, 0.875, 0.0026], [0.3724, 0.375, 0.4974], [0.125, 0.6276, 0.0026], [0.625, 0.6224, 0.4974], [0.8724, 0.375, 0.9974], [0.8776, 0.875, 0.5026], [0.625, 0.1224, 0.9974], [0.125, 0.1276, 0.5026], [0.5922, 0.5922, 0.6844], [0.1578, 0.6578, 0.8156], [0.6578, 0.8422, 0.5], [0.0922, 0.4078, 0.0], [0.9078, 0.9078, 0.3156], [0.8422, 0.3422, 0.1844], [0.3422, 0.1578, 0.5], [0.4078, 0.0922, -0.0]]}, "structure_after_relaxing": {"cell_angstrom": [[-3.2781, 3.2784, 12.1472], [3.2781, -3.2784, 12.1472], [3.2781, 3.2784, -12.1472]], "symbols": ["Cu", "Pd", "Pd", "Pd", "Pd", "Cu", "Pd", "Pd", "Sn", "Sn", "Sn", "Sn", "Sn", "Sn", "Sn", "Sn", "Sn", "Sn", "Sn", "Sn", "Sn", "Sn", "Sn", "Sn"], "fractional_positions": [[0.5583, 0.5583, 0.0], [0.19003, 0.69003, 0.5], [0.30773, 0.80773, 0.5], [0.44552, 0.44552, 0.0], [0.69003, 0.19003, 0.5], [0.0583, 0.0583, 0.0], [0.94552, 0.94552, -0.0], [0.80773, 0.30773, 0.5], [0.37136, 0.87214, -0.00379], [0.37593, 0.37214, 0.50078], [0.12546, 0.62473, -0.00047], [0.62546, 0.62594, 0.50073], [0.87593, 0.37515, 1.00379], [0.87136, 0.87515, 0.49922], [0.6252, 0.12594, 1.00047], [0.1252, 0.12473, 0.49927], [0.59205, 0.59138, 0.68422], [0.15858, 0.65945, 0.81676], [0.65858, 0.84182, 0.49913], [0.09205, 0.40783, 0.00067], [0.90716, 0.90783, 0.31578], [0.84269, 0.34182, 0.18324], [0.34269, 0.15945, 0.50087], [0.40716, 0.09138, -0.00067]]}, "additives_sites": "One ordered arrangement, the lowest that the learned potential PET-MAD found on relaxing candidates. It also gave the starting volume.", "unused_percentage": "Where the design's additive is \"none\", nothing is added, and the percentage beside it has no effect.", "run_times": ["search of arrangements with the learned potential PET-MAD (24 atoms): 28 s on 16 vCPUs (Intel Xeon).", "r²SCAN relaxation of the cell (24 atoms): 251 s on 16 vCPUs (AMD EPYC).", "r²SCAN relaxation of the cell (24 atoms): 189 s on 60 vCPUs (AMD EPYC).", "r²SCAN bands in the DFT code (24 atoms): 69 s on 60 vCPUs (AMD EPYC)."]}